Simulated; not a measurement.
{"formula": "Hf2InB2", "space_group": "Cmmm", "property": "plasma frequency and Fermi velocity", "method": {"name": "r²SCAN", "program": "The DFT code and BoltzTraP2 26.3.1", "known_error": "In our tests on 28 metals, its plasma frequencies missed the measured ones by 13% in the median and were mostly too high, most of all in the magnets Fe and FeSn, at 1.7 and 2.6 times the measured."}, "notes": ["BoltzTraP2 interpolated the bands from 468 irreducible k-points. The sums over the Fermi surface are at 300 K, without spin–orbit coupling. The plasma frequency is Drude's, unscreened. All electrons are taken to have one mean free path λ, which isn't calculated. Correlations that make electrons heavier are left out."], "structure": {"cell": {"a": 3.114, "b": 14.159, "c": 3.361}, "sites": [["Hf", "4i", 0, 0.1537, 0], ["In", "2c", 0.5, 0, 0.5], ["B", "4j", 0, 0.2755, 0.5]], "relaxed_in": "r²SCAN", "starting_structure": "a calculated one from the Open Quantum Materials Database"}, "values": {"plasma_frequency_eV": 4.38, "rms_fermi_velocity_1e5_m_per_s": 6.1, "resistivity_times_mean_free_path_1e-16_ohm_m2": 16.9, "lowest_plasma_frequency_eV": 4.13, "highest_plasma_frequency_eV": 4.79, "resistivity_times_mean_free_path_along_best_axis_1e-16_ohm_m2": 14.0, "resistivity_times_mean_free_path_along_worst_axis_1e-16_ohm_m2": 20.0}, "ground_state": {"method": "r²SCAN", "program": "dft", "energy_above_hull_meV_per_atom": 112, "magnetic_order": "none"}, "notes_on_the_results": {"notes": ["The plasma frequency is 4.79 eV along c, 4.18 along b and 4.13 along a, with a root mean square of 4.38. On their own k-mesh, these sums have 0.29 states per eV and atom at the Fermi level.", "The resistivity times λ is 14.0 × 10⁻¹⁶ Ω m² along c, 17.8 along b and 20.0 along a, with a harmonic mean of 16.9.", "The remaining notes are on the crystal's structure and ground state.", "The crystal lies 112 meV per atom above another structure of this formula, one from our own calculations in space group P-6m2."]}, "run_times": {"this_property": ["r²SCAN single point with band energies, 3 runs (5 atoms, 640 k-points): from 10 s (bands at 192 k-points) to 14 s (bands at 320 k-points) on 4 vCPUs (AMD EPYC), summing to 38 s.", "BoltzTraP2, band interpolation and Boltzmann transport, 2 runs (5 atoms, 3 bands): 6 s (468 irreducible k-points) and 8 s (192 irreducible k-points) on 4 vCPUs (AMD EPYC).", "Together these used 3.5 vCPU-minutes."]}}